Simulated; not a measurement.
{"material": "amorphous As₃₉Se₆₁", "family": "infrared chalcogenide glasses", "design": {"base": "Se", "second": "As", "second_percent": 39, "third": null, "third_percent": 0, "fourth": null, "fourth_percent": 0}, "nominal_atomic_percent": {"As": 39.0, "Se": 61.0}, "method": "One cell of this glass, which learned potentials quenched from the melt and DFT then relaxed. One cell's values scatter about the glass's. The melts were cooled under a load, which was chosen to bring six trial glasses near their measured densities. So fast a quench leaves more disorder than a real glass has, and the composition may really crystallise or unmix. VASP then calculated the cells in r²SCAN+rVV10 at one k-point, without spin. A cell counts as relaxed if no force is over 0.15 eV/Å. A learned potential proposes how the ions follow a strain or a field, and directions in which it slides are pinned. That can leave one cell's modulus a fifth too high. The moduli are Voigt's averages, an upper bound. Neighbours are counted within 0.4 Å of the sum of their covalent radii but not across four-membered rings, and their means are over the atoms. The mean bond length averages each kind of bond's median. The formation energy is from the elements' crystals and molecules, whose runs had their own cutoff and k-meshes, with no correction. The electrons' responses are plain r²SCAN's. The spectrum is of independent electrons on a finer mesh, with the empty bands raised by HSE06's shift. Tauc's line is fitted where α is 100,000 to 400,000 per cm. The index is at 1550 nm, from that spectrum alone. The index leaves out the defects' absorption, below the Tauc gap or under 0.25 eV in r²SCAN. A nearly gapless cell's index can be a fifth from the others'.", "check_against_measurements": {"summary": "Against measurements on chalcogenide films and glasses, this method's mean error, and its root-mean-square error in a change, were: density 3% low and 4% (32 cases, and 1 with no value); Young's modulus 14% low and 20% (32 cases); index 7% high and 11% (18 cases); dielectric constant κ 4% high and 24% (8 cases, and 2 with no value); Tauc gap 22% low and 29% (27 cases). Over amorphous materials of all sorts, they were 1% high and 2% for 50 bond lengths, and 1% high and 13% for 53 coordination numbers. Between like materials the Tauc gap did no better than predicting no change. There were too few cases to judge dielectric constant κ. No formation energy or thermal conductivity was compared.", "properties": {"density": {"bar": "met", "least_change_taken_as_resolved": "10%"}, "Young's modulus": {"bar": "missed, with an error in a change of 20%, against a bar of 13% and 44% for predicting no change", "least_change_taken_as_resolved": "22%"}, "refractive index": {"bar": "missed, with an error in a change of 11%, against a bar of 3.5% and 22% for predicting no change", "least_change_taken_as_resolved": "13%"}, "mean bond length": {"bar": "missed, with an error in a change of 2.7% among films, against a bar of 2% and 22% for predicting no change", "least_change_taken_as_resolved": "4%"}, "mean coordination number": {"bar": "missed, with an error in a change of 13% (15% among films), against a bar of 10% and 69% for predicting no change", "least_change_taken_as_resolved": "17%"}}, "failed": {"Tauc gap, between like materials": "an error in a change of 29%, against a bar of 9% and 24% for predicting no change"}}, "atoms_in_the_cell": {"As": 38, "Se": 60}, "density_g_per_cm3": 4.421, "youngs_modulus_gpa": 12.866, "mean_coordination": 2.408, "mean_bond_length_angstrom": 2.427, "formation_energy_ev_per_atom": -0.028, "bulk_modulus_gpa": 12.71, "shear_modulus_gpa": 4.832, "failures": [], "structure_from_the_learned_potential": {"cubic_cell_side_angstrom": 14.164, "positions_angstrom": {"As": [[3.585, 6.656, 14.116], [6.863, 12.722, 7.121], [10.064, 1.204, 5.21], [0.005, 5.826, 8.137], [13.538, 11.603, 1.036], [10.906, 8.667, 10.1], [10.183, 5.477, 14.069], [6.937, 3.135, 13.63], [8.147, 11.624, 1.752], [5.425, 5.016, 2.294], [13.652, 11.103, 9.545], [0.685, 2.226, 8.578], [0.735, 0.282, 13.759], [0.063, 10.202, 4.032], [3.519, 6.69, 10.532], [7.532, 8.372, 3.611], [13.894, 4.677, 5.918], [2.449, 9.992, 11.543], [0.46, 6.425, 0.296], [10.965, 3.611, 3.178], [5.933, 3.88, 5.519], [5.995, 11.444, 3.112], [7.973, 2.006, 2.603], [10.052, 2.833, 12.029], [5.349, 11.364, 10.323], [1.822, 13.67, 10.327], [6.024, 4.051, 8.823], [11.394, 5.215, 10.075], [5.996, 10.339, 6.99], [10.322, 12.111, 6.001], [9.51, 8.728, 13.313], [0.312, 7.768, 3.924], [12.585, 8.591, 7.366], [1.571, 13.265, 3.309], [14.054, 3.372, 1.295], [11.861, 13.19, 12.489], [5.012, 10.875, 13.845], [3.571, 13.054, 6.215]], "Se": [[12.323, 3.72, 11.741], [12.748, 9.655, 2.181], [4.581, 12.634, 12.234], [4.788, 3.949, 0.224], [2.154, 6.987, 5.269], [6.043, 1.965, 11.72], [9.268, 9.653, 2.508], [4.249, 4.195, 7.235], [8.639, 2.073, 7.006], [13.718, 13.507, 9.389], [0.451, 11.133, 12.019], [2.774, 1.025, 8.666], [11.794, 3.318, 8.61], [11.356, 11.076, 10.27], [7.752, 4.44, 2.421], [1.418, 4.386, 9.418], [1.215, 13.049, 5.659], [1.461, 7.989, 10.642], [6.569, 1.564, 5.932], [8.823, 13.448, 4.496], [12.608, 1.054, 13.704], [10.115, 2.065, 1.529], [8.228, 6.908, 0.095], [1.993, 10.897, 2.759], [0.874, 2.614, 6.232], [5.535, 9.13, 2.566], [4.411, 0.05, 4.386], [4.667, 12.498, 1.415], [4.821, 7.725, 8.754], [4.407, 3.378, 3.745], [11.545, 4.155, 6.443], [8.708, 8.76, 11.001], [3.2, 10.781, 9.341], [12.886, 10.883, 6.951], [1.993, 5.277, 12.936], [7.825, 9.989, 5.398], [7.429, 10.923, 13.704], [11.272, 11.795, 0.164], [11.492, 5.66, 1.944], [9.553, 13.766, 12.168], [9.141, 4.725, 10.819], [1.675, 1.378, 11.84], [4.867, 7.588, 12.303], [12.412, 7.543, 5.162], [10.19, 8.364, 7.826], [1.573, 7.569, 7.466], [1.71, 1.829, 1.169], [4.04, 10.631, 5.673], [6.85, 1.082, 0.692], [1.847, 8.367, 0.487], [13.14, 2.599, 3.374], [6.697, 6.366, 9.065], [11.466, 7.21, 13.023], [9.93, 1.087, 10.383], [1.227, 5.151, 2.223], [5.886, 13.412, 9.217], [11.684, 14.086, 6.417], [4.68, 3.647, 10.795], [13.31, 13.21, 2.813], [8.987, 12.142, 8.063]]}}, "structure_relaxed_by_dft": {"cubic_cell_side_angstrom": 14.177, "positions_angstrom": {"As": [[4.305, 7.097, 13.619], [6.658, 12.858, 7.338], [10.306, 1.072, 5.263], [0.035, 5.816, 8.135], [13.448, 11.563, 0.85], [10.972, 9.13, 10.32], [10.011, 5.535, 14.074], [6.708, 3.205, 13.668], [8.178, 11.505, 2.048], [5.211, 4.867, 2.547], [13.728, 11.172, 9.314], [0.995, 2.269, 8.486], [0.716, 0.262, 13.807], [13.767, 9.835, 3.76], [3.089, 6.919, 10.366], [7.466, 8.205, 3.904], [13.964, 4.557, 5.951], [2.345, 10.164, 11.644], [0.918, 6.613, 13.952], [10.916, 3.719, 3.219], [6.006, 3.374, 5.597], [5.99, 11.262, 3.364], [7.828, 2.02, 2.569], [9.732, 3.005, 12.054], [5.393, 11.505, 10.484], [1.987, 13.698, 10.392], [6.588, 4.316, 8.669], [11.463, 5.228, 10.162], [5.547, 9.834, 7.273], [10.281, 12.034, 6.349], [9.533, 8.826, 13.536], [13.941, 7.358, 3.931], [12.612, 8.535, 7.58], [1.323, 12.911, 3.319], [14.055, 3.515, 1.115], [11.848, 13.402, 12.35], [5.059, 10.858, 14.079], [3.365, 12.753, 6.442]], "Se": [[12.115, 3.657, 11.914], [12.894, 9.306, 1.544], [4.584, 12.635, 12.474], [4.576, 3.895, 0.442], [1.897, 6.896, 5.008], [5.538, 2.398, 11.697], [9.243, 9.538, 2.878], [4.552, 3.944, 7.383], [8.755, 1.942, 6.901], [14.146, 13.521, 9.006], [0.501, 11.54, 11.993], [3.065, 1.141, 8.829], [11.961, 3.214, 8.902], [11.391, 11.51, 9.92], [7.585, 4.434, 2.384], [1.543, 4.482, 9.41], [1.08, 13.079, 5.719], [1.121, 8.299, 10.63], [6.698, 0.925, 5.891], [9.123, 13.22, 4.575], [12.582, 0.966, 13.944], [10.019, 2.171, 1.581], [8.086, 7.033, 0.109], [1.786, 10.514, 3.067], [1.332, 2.748, 6.173], [5.553, 8.967, 2.718], [4.414, 14.001, 4.736], [4.646, 12.376, 1.729], [4.883, 7.481, 7.6], [4.442, 2.954, 3.847], [11.761, 3.685, 6.597], [8.78, 9.227, 11.228], [3.291, 10.874, 9.442], [13.228, 10.713, 6.825], [2.722, 5.542, 12.482], [7.548, 9.676, 5.858], [7.485, 10.962, 13.954], [11.28, 11.709, 13.991], [11.364, 5.725, 1.921], [9.498, 13.913, 12.274], [9.115, 4.967, 10.744], [1.516, 1.409, 11.851], [4.899, 8.137, 11.522], [12.147, 7.318, 5.531], [10.226, 8.536, 8.119], [1.515, 7.571, 7.216], [1.605, 1.864, 1.221], [3.755, 10.336, 5.749], [6.759, 1.079, 0.614], [2.405, 8.407, 0.33], [13.166, 2.809, 3.226], [7.051, 6.629, 8.169], [11.37, 7.216, 13.034], [9.546, 1.227, 10.451], [1.439, 5.314, 1.731], [5.866, 13.651, 9.479], [11.804, 13.901, 6.603], [5.474, 4.586, 10.825], [13.094, 12.866, 2.912], [8.795, 12.704, 8.245]]}}, "run_times": ["melt and quench on a learned NEP in LAMMPS, and an anneal on PET-MAD-S 1.6, 6 runs (98 to 102 atoms): 662 to 705 s each on 4 vCPUs (Intel Xeon).", "r²SCAN+rVV10 relaxation in VASP, 6 runs (98 to 102 atoms): 417 to 1,875 s each on 16 vCPUs (AMD EPYC, Intel Xeon).", "r²SCAN response to a field in VASP, with no result: 59 s on 16 vCPUs (Intel Xeon).", "r²SCAN+rVV10 elastic constants in VASP, 6 runs (98 to 102 atoms): 742 to 1,023 s each on 16 vCPUs (AMD EPYC, Intel Xeon).", "HSE06 levels in VASP, 4 runs (98 to 102 atoms): 160 to 285 s each on 16 vCPUs (AMD EPYC, Intel Xeon).", "r²SCAN optical spectrum in VASP, 4 runs (98 to 102 atoms): 398 to 866 s each on 16 vCPUs (AMD EPYC, Intel Xeon).", "r²SCAN response to a field in VASP, 3 runs (98 to 102 atoms): 1,648 to 1,952 s each on 16 vCPUs (AMD EPYC, Intel Xeon).", "r²SCAN+rVV10 force constants in VASP, 3 runs (98 to 102 atoms): 415 to 756 s each on 16 vCPUs (AMD EPYC, Intel Xeon)."]}